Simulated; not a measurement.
{"formula": "ZnGa2SeS3", "space_group": "P1", "property": "second-order optical susceptibility", "method": {"name": "r²SCAN perturbation theory to third order, for the electrons at low frequency with the ions held", "program": "The DFT code, with our own scripts for the figures over directions", "known_error": "In our tests on 17 crystals with gaps over 1.5 eV in r²SCAN, a main entry was typically 15% from the one measured with infrared light and at worst 3 times it, in NaNO₂, and small entries were far rougher."}, "notes": ["The response has local fields but no excitons, and keeps r²SCAN's own gap, which is about 2.6 eV on its k-mesh, though a mesh can miss the band edges.", "d is half of χ⁽²⁾, in Voigt's notation with x along a, y along b and z normal to both. Symmetry, and Kleinman's at low frequency, gives the entries that aren't listed, and all change sign in the inverted crystal.", "A powder's d is Kurtz and Perry's root mean square over orientations, which ignores phase matching. The largest d is a size, without its sign.", "The remaining notes are on the crystal's structure and ground state.", "The gap in r²SCAN is typically 20 to 30% too narrow, by our tests."], "structure": {"cell": {"a": 5.367, "b": 5.395, "c": 6.439, "alpha": 113.85, "beta": 113.92, "gamma": 90.7}, "sites": [["Zn", "1a", 0, 0, 0], ["Ga", "1a", 0.5099, 0.4934, 0.0032], ["Ga", "1a", 0.7643, 0.2554, 0.5097], ["Se", "1a", 0.3805, 0.8648, 0.2775], ["S", "1a", 0.1361, 0.1239, 0.7465], ["S", "1a", 0.6237, 0.6164, 0.7463], ["S", "1a", 0.8846, 0.3821, 0.2589]], "relaxed_in": "r²SCAN", "starting_structure": "a calculated one from the Open Quantum Materials Database"}, "values": {"powder_d_pm_per_V": 16.9, "largest_d_with_pump_and_harmonic_polarised_alike_pm_per_V": 24.9, "light_polarised_for_that_d": "at θ = 53° from z and φ = 138° from x", "d_pm_per_V": {"d14": -19.8, "d13": -2.6, "d11": -2.27, "d31": 1.48, "d32": -1.1, "d23": 0.83, "d33": -0.74, "d16": -0.59, "d22": -0.56, "d12": 0.34}, "refractive_indices_for_light_polarised": {"at θ = 89° from z and φ = −132° from x": 2.396, "at θ = 73° from z and φ = −42° from x": 2.403, "at θ = 17° from z and φ = 136° from x": 2.427}, "miller_ratio_pm_per_V": 0.153}, "ground_state": {"method": "r²SCAN", "program": "dft", "energy_above_hull_meV_per_atom": 4, "magnetic_order": "none"}, "notes_on_the_results": {"notes": ["Miller's ratio is the powder's d over the cube of the mean linear susceptibility. The run bounds its own numerical error at 0.03 pm/V in an entry of d."]}, "run_times": {"this_property": ["r²SCAN DFPT Raman tensors and χ⁽²⁾ with their ground state (7 atoms, 100 k-points, 294-point k-mesh for the density and further k-points of its own for the field's response): 4.0 min on 16 vCPUs (Intel Xeon)."]}}